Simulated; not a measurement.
{"formula": "Fr3TlCl4", "space_group": "P2/c", "property": "electric field gradients and quadrupole couplings", "method": {"name": "r²SCAN+rVV10", "program": "dft", "known_error": "In our tests on 74 crystals, 83 quadrupole couplings of various elements lay typically 10% from the measured ones, and within 25% four times in five, though small ones can be far off."}, "notes": ["The gradients are for atoms at rest. Vzz is the tensor's principal value of largest size. A coupling is the size of eQVzz/h, for the isotope's tabulated quadrupole moment Q (Stone, IAEA, INDC(NDS)-0833, 2021). A site's number counts its element's sites in the structure's order.", "Spin–orbit coupling is left out, which can move the gradients at and beside Tl. In our tests it moved some heavy elements' by next to nothing, and Bi's in Bi₂Se₃ by over half.", "The remaining notes are on the crystal's structure and ground state.", "Nearly all the compounds of Fr from which the hull is built are copies of like elements' compounds, so a missing competing phase is likelier than usual.", "Without spin–orbit coupling, the gap in r²SCAN+rVV10 of a halide of Tl or Pb is typically about 10% too narrow.", "With spin–orbit coupling a gap in r²SCAN+rVV10 is usually too narrow, so it needn't be nearer the real one than the gap without."], "caution": "Some of these results are doubtful; see the notes after them.", "structure": {"cell": {"a": 8.448, "b": 9.784, "c": 8.413, "beta": 109.74}, "sites": [["Fr", "2e", 0, 0.1222, 0.25], ["Fr", "2e", 0, 0.6304, 0.25], ["Fr", "2f", 0.5, 0.3733, 0.25], ["Tl", "2f", 0.5, 0.8807, 0.25], ["Cl", "4g", 0.2569, 0.3638, 0.511], ["Cl", "4g", 0.2749, 0.1117, -0.0005]], "relaxed_in": "r²SCAN+rVV10", "starting_structure": "a guess, made by putting other elements into another crystal's structure, with its cell estimated from like compounds, by learned potentials and a fit to DFT's volumes"}, "values": {"sites": {"Fr1": {"Vzz_1e21_V_per_m2": -13.2, "asymmetry": 0.81}, "Fr2": {"Vzz_1e21_V_per_m2": -12.3, "asymmetry": 0.17}, "Fr3": {"Vzz_1e21_V_per_m2": 9.29, "asymmetry": 0.69}, "Tl": {"Vzz_1e21_V_per_m2": -1.48, "asymmetry": 0.86}, "Cl1": {"Vzz_1e21_V_per_m2": 1.95, "asymmetry": 0.05, "Vzz_axis": "along its bonds to Fr and Tl", "isotope": "35Cl", "quadrupole_coupling_size_MHz": 3.86, "highest_NQR_line_MHz": 1.93}, "Cl2": {"Vzz_1e21_V_per_m2": -2.19, "asymmetry": 0.2, "Vzz_axis": "towards a neighbouring Fr", "isotope": "35Cl", "quadrupole_coupling_size_MHz": 4.32, "highest_NQR_line_MHz": 2.17}}}, "ground_state": {"method": "r²SCAN+rVV10", "program": "dft", "energy_above_hull_meV_per_atom": 58, "magnetic_order": "none"}, "notes_on_the_results": {"notes": ["By Löwdin's projections, Cl1's p orbital along the axis of Vzz holds 1.89 electrons, and the two across it 1.93 each on average; Cl2's p orbital along the axis of Vzz holds 1.93 electrons, and the two across it 1.88 each on average. These counts move charge from anions to cations, so they compare only between sites with like neighbours, and to about 0.03 electron. In our tests an imbalance of under 0.2 electron followed the gradient poorly.", "We haven't compared a gradient at Fr1, Fr2, Fr3 and Tl with measurement, so the known error doesn't cover it.", "Where the asymmetry is near 1, Vzz's sign and axis say little."]}, "run_times": {"this_property": ["r²SCAN+rVV10 single point with electric field gradients (16 atoms, 60 k-points): 20 s on 16 vCPUs (Intel Xeon).", "r²SCAN+rVV10 single point (16 atoms, 60 k-points): 25 s on 16 vCPUs (Intel Xeon).", "Together these used 12 vCPU-minutes."]}}